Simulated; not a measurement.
{"formula": "YCdIn", "space_group": "P6_3mc", "property": "electric field gradients and quadrupole couplings", "method": {"name": "r²SCAN", "program": "dft", "known_error": "In our tests on 74 crystals, 83 quadrupole couplings of various elements lay typically 10% from the measured ones, and within 25% four times in five, though small ones can be far off."}, "notes": ["The gradients are for atoms at rest. Vzz is the tensor's principal value of largest size. A coupling is the size of eQVzz/h, for the isotope's tabulated quadrupole moment Q (Stone, IAEA, INDC(NDS)-0833, 2021).", "Spin–orbit coupling is left out, which can move the gradients at and beside In. In our tests it moved some heavy elements' by next to nothing, and Bi's in Bi₂Se₃ by over half."], "caution": "Some of these results are doubtful; see the notes after them.", "values": {"sites": {"Y": {"Vzz_1e21_V_per_m2": -3.89, "asymmetry": 0.0}, "Cd": {"Vzz_1e21_V_per_m2": 4.76, "asymmetry": 0.0}, "In": {"Vzz_1e21_V_per_m2": 5.72, "asymmetry": 0.0, "Vzz_axis": "along c (towards a neighbouring Cd)", "isotope": "115In", "quadrupole_coupling_size_MHz": 107, "highest_NQR_line_MHz": 17.8}}}, "structure": {"cell": {"a": 4.819, "c": 7.463}, "sites": [["Y", "2a", 0, 0, 0], ["Cd", "2b", "1/3", "2/3", 0.2018], ["In", "2b", "1/3", "2/3", 0.7875]], "relaxed_in": "r²SCAN", "starting_structure": "a guess, made by putting other elements into another crystal's structure, and relaxing or resizing it with learned potentials"}, "ground_state": {"method": "r²SCAN", "program": "dft", "energy_above_hull_meV_per_atom": 0, "magnetic_order": "none"}, "notes_on_the_results": {"notes": ["By Löwdin's projections, In's p orbital along the axis of Vzz holds 0.97 electrons, and the two across it 1.06 each on average. These counts move charge from anions to cations, so they compare only between sites with like neighbours, and to about 0.03 electron. In our tests an imbalance of under 0.2 electron followed the gradient poorly.", "At Y and Cd, a coarser mesh of k-points may change the gradient by up to a quarter, or by 0.04 × 10²¹ V/m² where it is small.", "The remaining notes are on the crystal's structure and ground state.", "Learned potentials relaxed some other structures of this formula and put them higher, and DFT didn't calculate them, so one may still be lower."]}, "run_times": {"this_property": ["r²SCAN single point with electric field gradients (6 atoms, 3,179 k-points): 17 s on 16 vCPUs (Intel Xeon).", "r²SCAN single point with electric field gradients (6 atoms, 1,521 k-points): 32 s on 4 vCPUs (Intel Xeon).", "r²SCAN single point (6 atoms, 700 k-points): 28 s on 4 vCPUs (Intel Xeon).", "Together these used 8.5 vCPU-minutes."]}}